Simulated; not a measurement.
{"material": "amorphous SiO₂/largely crystalline HfO₂ with an oxide layer of 75% Ra and 25% Dy", "family": "dipole layers between amorphous silica and largely crystalline hafnia", "design": {"dopant": "Ra", "codopant": "Dy", "share": 25}, "added_cations_1e14_per_cm2": {"Dy": 1.81, "Ra": 5.44}, "method": "Learned potentials made this structure. NEP89 quenched the two films, and PET-MAD relaxed them, and then, with every mass set to 25 u, melted the middle of the stack at 5000 K, held it at 3200 K for 4.5 ps, cooled it to 1400 K in 9 ps and then to 100 K, and relaxed it. r²SCAN in our DFT code at 500 eV (PAW, Γ point, dipole correction) then relaxed it for up to 12 steps, towards 0.12 eV/Å. Atoms tagged 0 stayed where the potentials put them, and those tagged 2 moved as one body. The undoped stacks' and crystalline oxides' values were calculated beforehand in our DFT code, with the same PAW files. A threshold shift is the vacuum step of a blank, which is the same stack with a layer of HfO₂, less this stack's. The learned potential is poor for open 4f shells, so it melted Y in place of Dy, and only the DFT relaxation tells the two apart. There Dy is trivalent, with its 4f electrons held in the core, so their levels are left out of the gap.", "check_against_measurements": "This method missed its check: for six elements, differences between mean shifts were 0.32 V off, where 0.25 was allowed and predicting no change gives 0.44. That supports a large change's direction, and not its size. The other quantities are unchecked. Measured with Dy alone, in other stacks: about −0.25 V from a 1 nm cap, of which an unknown share reached the interface (Van Elshocht et al., Journal of Vacuum Science and Technology B 27, 209, 2009). No measured shift was compared for Ra.", "limits": "There is no silicon channel, gate metal or fixed charge, and the layer was put at the interface by hand. The potentials have no explicit long-range electrostatics. PET-MAD's energies favour large dipoles more than r²SCAN's do, so it probably exaggerates differences between layers. The slab's free faces can set its gap. The melt's height is fixed by an assumed volume for each oxide, which the added thickness mostly repeats.", "note": "This is one small glass. Its step scatters from glass to glass by 0.6 to 1.2 V, depending on the layer, so only the mean of many is a prediction. A state's shares are as our DFT code divides it among the atoms, and another division would give other shares.", "caution": "Some of these results are doubtful; see the notes after them.", "zero_of_the_shifts": "The blank only adds HfO₂ to HfO₂, which should shift nothing, yet its vacuum step lies 0.26 ± 0.05 V from that of the stack with no layer, for an unknown cause. So the zero of these shifts is unsure by about that much, and those from the blank were mostly more negative than the measured ones.", "threshold_shift_of_all_cells_V": {"mean": -1.025, "standard_error": 0.08, "cells": 124, "mean_from_the_stack_with_no_layer": -0.768}, "r2SCAN": {"vacuum_step_hafnia_less_silica_eV": 0.178, "slab_gap_eV": 3.837, "highest_filled_state_shares": {"O": 0.94, "Si": 0.0, "Hf": 0.04, "Ra": 0.01, "Dy": 0.01}, "lowest_empty_state_shares": {"O": 0.68, "Si": 0.23, "Hf": 0.01, "Ra": 0.05, "Dy": 0.03}, "threshold_shift_V": -1.868, "largest_force_left_eV_per_angstrom": 0.103, "dopants": {"Dy": {"effective_coordination_number": 4.52, "oxygen_bond_angstrom": 2.213, "share_of_its_oxygens_on_Si": 0.89, "share_of_its_oxygens_on_Hf": 0.11}, "Ra": {"effective_coordination_number": 6.32, "oxygen_bond_angstrom": 2.797, "share_of_its_oxygens_on_Si": 0.57, "share_of_its_oxygens_on_Hf": 0.53}}, "Si_O_Si_bridges": 41, "oxygens_on_one_Si": 14, "O_O_bonds": 0}, "structure_from_the_learned_potentials": {"cell_angstrom": [10.5, 10.5, 30.0], "elements": "O O O O O O O O O Si O O Si Si O Si Si Si O O O O O O O Si O O O O O Si O O O O O O O O O O Si Si Si O Si O O O Si O O O Si Si O O Si Si Si O Si O Si Si O O Si O Si Si O Hf O O O O O O O Hf Hf O O O Hf Hf O Hf O O O Hf Hf O Hf O O O Hf O O O O O O Hf O O O O Hf O O Hf O Hf Hf O O O O Hf O Hf O O O O O Hf O Hf Hf O Hf Hf O Hf O Hf O O Ra O O O O Ra Ra O O Dy Ra O Ra Dy O Ra O", "tags": "10010001001010111010110111011000110111100011001000000010111011111011000022212112122111212112221111111212121121222111112212211211122222122122212211111111111111111", "positions_angstrom": [[4.437, 2.963, 8.913], [7.977, 2.748, 6.987], [0.426, 9.484, 7.569], [3.358, 1.005, 12.819], [2.584, 2.646, 5.86], [4.185, 0.449, 6.321], [9.515, 9.741, 5.383], [1.641, 5.697, 9.996], [2.039, 4.202, 7.886], [7.746, 1.691, 8.183], [4.537, 9.474, 17.421], [6.371, 1.012, 7.726], [3.299, 1.802, 9.275], [0.568, 9.525, 5.943], [2.597, 8.163, 12.906], [5.1, 4.403, 9.419], [1.843, 7.396, 14.199], [9.56, 9.828, 8.357], [6.488, 9.853, 10.399], [1.297, 8.131, 5.446], [8.582, 6.042, 10.274], [4.095, 0.499, 9.82], [8.597, 4.931, 5.746], [10.078, 2.74, 11.058], [7.571, 1.745, 9.814], [4.824, 4.837, 12.5], [0.085, 3.268, 6.358], [7.926, 0.548, 12.107], [5.357, 4.408, 11.032], [8.351, 9.051, 7.602], [9.152, 0.88, 8.187], [5.559, 10.349, 6.979], [2.013, 10.489, 18.85], [2.497, 8.16, 15.511], [2.138, 6.81, 7.621], [2.579, 2.416, 10.625], [9.1, 9.801, 10.004], [7.11, 1.713, 14.438], [1.941, 5.812, 14.378], [9.245, 4.48, 8.33], [2.243, 1.184, 8.012], [7.773, 6.522, 7.697], [8.282, 0.881, 13.663], [4.115, 7.936, 12.256], [9.147, 3.828, 6.821], [1.614, 5.299, 5.563], [7.526, 2.462, 15.93], [8.038, 7.598, 5.36], [1.598, 0.23, 5.61], [6.657, 4.666, 8.956], [1.607, 3.85, 6.368], [4.051, 5.562, 8.879], [10.165, 6.702, 6.726], [6.602, 9.758, 5.839], [7.818, 0.29, 10.525], [1.216, 6.734, 6.286], [1.39, 2.649, 12.985], [4.212, 6.312, 12.276], [4.97, 9.648, 9.785], [2.69, 1.112, 6.443], [6.831, 5.325, 15.111], [5.289, 8.58, 13.133], [10.329, 2.957, 12.611], [4.262, 8.498, 10.701], [2.86, 2.407, 12.269], [8.066, 5.465, 8.877], [5.908, 5.712, 16.336], [3.756, 3.663, 12.855], [8.619, 6.443, 6.324], [5.19, 9.317, 8.211], [2.451, 5.576, 8.634], [8.099, 9.102, 5.99], [5.582, 3.939, 22.823], [4.113, 7.439, 24.21], [2.817, 2.192, 24.585], [1.691, 5.712, 20.908], [5.259, 9.189, 24.636], [6.947, 5.795, 20.98], [6.194, 2.291, 16.845], [8.112, 3.94, 22.633], [2.148, 2.197, 20.859], [6.699, 5.689, 23.113], [1.448, 2.192, 23.11], [9.456, 5.709, 20.67], [9.7, 7.45, 18.874], [4.276, 5.63, 20.827], [1.45, 9.191, 23.108], [0.347, 5.672, 18.973], [0.01, 2.189, 24.637], [3.027, 0.348, 20.552], [6.899, 9.165, 20.98], [2.818, 9.194, 24.582], [2.816, 5.695, 24.584], [4.112, 0.439, 24.213], [8.532, 3.85, 20.425], [9.405, 1.947, 20.27], [2.951, 4.058, 20.441], [2.465, 0.548, 15.873], [4.61, 0.941, 19.546], [4.589, 3.77, 19.142], [5.583, 9.127, 19.168], [2.863, 7.441, 22.625], [1.692, 9.13, 20.997], [5.257, 5.688, 24.635], [0.231, 7.689, 14.118], [8.067, 5.692, 24.589], [7.104, 4.035, 18.998], [5.981, 2.252, 18.902], [0.332, 3.942, 22.823], [6.876, 2.18, 20.866], [0.334, 7.441, 22.822], [0.011, 9.191, 24.636], [9.363, 7.44, 24.215], [5.954, 4.967, 13.693], [9.742, 4.058, 18.838], [5.763, 5.627, 19.408], [7.052, 0.232, 18.808], [0.528, 8.97, 19.275], [4.111, 3.938, 24.213], [8.113, 0.441, 22.631], [9.423, 9.372, 20.431], [8.069, 2.192, 24.59], [8.114, 7.44, 22.631], [2.54, 9.549, 17.034], [1.863, 7.481, 18.862], [6.7, 2.191, 23.115], [4.198, 9.092, 20.611], [6.979, 7.516, 18.947], [4.511, 7.186, 18.903], [2.862, 0.441, 22.627], [5.584, 0.441, 22.823], [9.365, 0.439, 24.214], [0.334, 0.441, 22.819], [1.448, 5.692, 23.109], [3.127, 7.323, 20.497], [5.259, 2.19, 24.64], [6.7, 9.19, 23.113], [8.134, 0.447, 20.549], [5.586, 7.44, 22.822], [9.362, 3.94, 24.217], [8.068, 9.193, 24.588], [8.334, 7.443, 20.5], [2.86, 3.941, 22.629], [0.01, 5.691, 24.638], [4.897, 0.216, 14.729], [9.55, 1.922, 13.605], [0.304, 5.709, 16.908], [8.815, 1.705, 16.436], [7.987, 6.447, 14.734], [8.457, 8.734, 16.696], [7.757, 7.78, 12.432], [1.983, 4.377, 18.728], [10.034, 4.534, 12.885], [10.364, 4.812, 10.584], [0.984, 10.43, 13.805], [0.376, 9.463, 17.299], [0.426, 2.116, 17.82], [10.162, 5.617, 14.91], [7.816, 4.018, 15.446], [3.32, 5.579, 16.64], [8.619, 9.96, 14.291]]}, "structure_after_r2SCAN": {"cell_angstrom": [10.5, 10.5, 30.0], "elements": "O O O O O O O O O Si O O Si Si O Si Si Si O O O O O O O Si O O O O O Si O O O O O O O O O O Si Si Si O Si O O O Si O O O Si Si O O Si Si Si O Si O Si Si O O Si O Si Si O Hf O O O O O O O Hf Hf O O O Hf Hf O Hf O O O Hf Hf O Hf O O O Hf O O O O O O Hf O O O O Hf O O Hf O Hf Hf O O O O Hf O Hf O O O O O Hf O Hf Hf O Hf Hf O Hf O Hf O O Ra O O O O Ra Ra O O Dy Ra O Ra Dy O Ra O", "tags": "10010001001010111010110111011000110111100011001000000010111011111011000022212112122111212112221111111212121121222111112212211211122222122122212211111111111111111", "positions_angstrom": [[4.434, 2.957, 8.795], [7.977, 2.748, 6.987], [0.426, 9.484, 7.569], [3.362, 0.896, 12.609], [2.584, 2.646, 5.86], [4.185, 0.449, 6.321], [9.515, 9.741, 5.383], [1.618, 5.676, 9.978], [2.039, 4.202, 7.886], [7.746, 1.691, 8.183], [4.382, 9.192, 17.066], [6.371, 1.012, 7.726], [3.32, 1.804, 9.242], [0.568, 9.525, 5.943], [2.474, 7.894, 12.57], [5.092, 4.364, 9.391], [1.653, 7.112, 13.809], [9.56, 9.828, 8.357], [6.493, 9.785, 10.351], [1.297, 8.131, 5.446], [8.611, 6.004, 10.268], [4.132, 0.516, 9.781], [8.597, 4.931, 5.746], [10.122, 2.59, 10.916], [7.552, 1.71, 9.802], [4.797, 4.706, 12.439], [0.085, 3.268, 6.358], [7.939, 0.446, 12.026], [5.344, 4.196, 10.989], [8.351, 9.051, 7.602], [9.152, 0.88, 8.187], [5.559, 10.349, 6.979], [1.877, 10.116, 18.484], [2.281, 7.875, 15.125], [2.138, 6.81, 7.621], [2.587, 2.452, 10.543], [9.124, 9.759, 9.974], [7.076, 1.592, 14.197], [1.732, 5.538, 13.996], [9.245, 4.48, 8.33], [2.243, 1.184, 8.012], [7.773, 6.522, 7.697], [8.295, 0.731, 13.579], [4.06, 7.793, 12.114], [9.147, 3.828, 6.821], [1.614, 5.299, 5.563], [7.412, 2.249, 15.729], [8.038, 7.598, 5.36], [1.598, 0.23, 5.61], [6.657, 4.666, 8.956], [1.607, 3.85, 6.368], [4.051, 5.562, 8.879], [10.165, 6.702, 6.726], [6.602, 9.758, 5.839], [7.814, 0.234, 10.476], [1.216, 6.734, 6.286], [1.37, 2.505, 12.887], [4.281, 6.182, 12.057], [4.964, 9.634, 9.779], [2.69, 1.112, 6.443], [6.707, 5.126, 15.126], [5.162, 8.449, 13.057], [10.313, 2.755, 12.49], [4.216, 8.46, 10.599], [2.842, 2.323, 12.189], [8.066, 5.465, 8.877], [5.784, 5.339, 16.413], [3.698, 3.577, 12.807], [8.619, 6.443, 6.324], [5.19, 9.317, 8.211], [2.451, 5.576, 8.634], [8.099, 9.102, 5.99], [5.45, 3.568, 22.417], [3.98, 7.069, 23.804], [2.684, 1.822, 24.179], [1.563, 5.34, 20.52], [5.126, 8.818, 24.23], [6.793, 5.442, 20.521], [6.006, 2.001, 16.508], [7.979, 3.57, 22.227], [2.0, 1.836, 20.46], [6.566, 5.318, 22.708], [1.316, 1.821, 22.704], [9.323, 5.348, 20.323], [9.57, 7.057, 18.5], [4.149, 5.276, 20.352], [1.317, 8.82, 22.702], [0.218, 5.296, 18.646], [-0.122, 1.818, 24.231], [2.873, -0.011, 20.162], [6.754, 8.805, 20.592], [2.685, 8.823, 24.177], [2.683, 5.324, 24.178], [3.98, 0.068, 23.807], [8.403, 3.491, 20.022], [9.263, 1.588, 19.903], [2.845, 3.69, 20.031], [2.32, 0.268, 15.584], [4.461, 0.59, 19.194], [4.457, 3.396, 18.738], [5.419, 8.777, 18.802], [2.73, 7.07, 22.22], [1.538, 8.754, 20.608], [5.125, 5.318, 24.23], [0.049, 7.431, 13.663], [7.934, 5.321, 24.183], [6.987, 3.647, 18.603], [5.835, 1.898, 18.558], [0.2, 3.571, 22.418], [6.73, 1.811, 20.494], [0.201, 7.071, 22.417], [-0.122, 8.82, 24.23], [9.231, 7.07, 23.81], [5.83, 4.847, 13.698], [9.616, 3.706, 18.464], [5.65, 5.282, 18.872], [6.899, -0.116, 18.425], [0.396, 8.583, 18.878], [3.979, 3.568, 23.808], [7.98, 0.07, 22.225], [9.262, 9.023, 19.979], [7.936, 1.822, 24.184], [7.981, 7.069, 22.225], [2.386, 9.214, 16.663], [1.74, 7.106, 18.468], [6.567, 1.82, 22.71], [4.049, 8.74, 20.25], [6.849, 7.199, 18.536], [4.373, 6.89, 18.507], [2.73, 0.07, 22.221], [5.452, 0.07, 22.417], [9.232, 0.068, 23.808], [0.201, 0.07, 22.413], [1.315, 5.322, 22.704], [3.007, 6.962, 20.094], [5.126, 1.819, 24.234], [6.568, 8.82, 22.707], [8.003, 0.094, 20.151], [5.454, 7.069, 22.416], [9.23, 3.569, 23.811], [7.935, 8.822, 24.182], [8.18, 7.068, 20.085], [2.727, 3.57, 22.223], [-0.123, 5.32, 24.232], [4.84, 0.123, 14.632], [9.608, 1.699, 13.504], [0.274, 5.339, 16.576], [8.644, 1.427, 16.259], [7.794, 6.304, 14.757], [8.252, 8.632, 16.493], [7.716, 7.737, 12.424], [1.861, 4.003, 18.355], [9.914, 4.304, 12.759], [10.366, 4.718, 10.578], [1.01, 10.166, 13.42], [0.251, 9.133, 16.948], [0.418, 1.765, 17.483], [9.948, 5.441, 14.696], [7.722, 3.829, 15.344], [3.053, 5.29, 16.314], [8.586, 9.773, 14.125]]}, "notes_on_the_results": {"known_limit": "Where our DFT code holds a lanthanide's 4f shell in the core, it uses pslibrary's PAW files with an added f projector. That projector was set by agreement with VASP, so a repeat in VASP isn't wholly independent. "}, "run_times": ["melt and quench of 2 cells with the learned potential PET-MAD, 64 runs (161 atoms): 2,037 to 5,938 s each on 4 vCPUs (AMD EPYC, Intel Xeon).", "r²SCAN relaxation in our DFT code, 127 runs (161 atoms): 320 to 2,757 s each on 16 vCPUs (AMD EPYC, Intel Xeon).", "HSE06 single point in our DFT code, 4 runs (161 atoms): 553 to 1,303 s each on 16 vCPUs (AMD EPYC, Intel Xeon)."]}